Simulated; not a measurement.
{"formula": "TiNbGeC", "space_group": "P-6m2", "property": "Bader charges", "method": {"name": "r²SCAN, with Bader's analysis of the density", "program": "our DFT code", "known_error": "In our tests on over 100 crystals, our DFT code's and VASP's mean charges of an element differed by 0.01 e in the median, and by about 0.3 e at most, in perchlorates, where our DFT code's match a calculation with all the electrons."}, "notes": ["Sites are numbered by element in the order of the structure's list, and are given only where an element's atoms differ by 0.05 e or more.", "A Bader charge is not an oxidation state: in a salt it's usually smaller, and in an alloy it also counts how the atoms share the space.", "Our own script averages the atoms' charges, and gives any maximum of the density on a bond between two like atoms of a non-metal or metalloid to those atoms.", "Electrons between the atoms, as in an electride, count as an atom's unless the density has a maximum there."], "values": {"mean_charges_e": {"Ti": 1.54, "Nb": 1.33, "Ge": -0.94, "C": -1.93}, "charges_of_unlike_sites_e": {"Ge1": -0.84, "Ge2": -1.03}, "mean_basin_volumes_Å3": {"Ti": 9.3, "Nb": 13.1, "Ge": 20.6, "C": 12.2}}, "structure": {"cell": {"a": 3.126, "c": 13.029}, "sites": [["Ti", "2g", 0, 0, 0.3429], ["Nb", "2h", "1/3", "2/3", 0.1602], ["Ge", "1a", 0, 0, 0], ["Ge", "1d", "1/3", "2/3", 0.5], ["C", "2i", "2/3", "1/3", 0.2572]], "relaxed_in": "r²SCAN", "starting_structure": "a calculated one from the Open Quantum Materials Database"}, "ground_state": {"method": "r²SCAN", "program": "our DFT code", "energy_above_hull_meV_per_atom": 31, "magnetic_order": "none"}, "run_times": {"this_property": ["Our DFT code, r²SCAN single point with Bader charges (8 atoms, 1,024 k-points): 26 s on 4 vCPUs (AMD EPYC)."]}}